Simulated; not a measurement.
{"material": "amorphous Si₈₀La₂₀ oxynitride with 21% N", "family": "silicate glasses and oxynitrides", "design": {"base": "Si", "second": "La", "second_percent": 20, "third": null, "third_percent": 0, "fourth": null, "fourth_percent": 0, "nitrogen": 21}, "nominal_atomic_percent": {"La": 7.35, "N": 13.28, "O": 49.95, "Si": 29.42}, "method": "The learned potential PET-MAD-S 1.6 cooled 6 melts of about 99 atoms (starting temperature 3800 to 4200 K) at 84 to 92 K/ps, with its pressure corrected to DFT's, to 45% of their starting temperature, and then to 300 K in a few ps. r²SCAN+rVV10 then relaxed each glass's atoms and volume at 0 K. Springs kept the hot anions from pairing. So fast a quench leaves more disorder than a real glass has, and the composition may really crystallise or unmix. VASP then calculated the cells in r²SCAN+rVV10 at one k-point, without spin. A cell counts as relaxed if no force is over 0.15 eV/Å. A learned potential proposes how the ions follow a strain or a field, and directions in which it slides are pinned. That can leave one cell's modulus a fifth too high. The moduli are Voigt's averages, an upper bound. Neighbours are counted within 1.32 times the cation's usual distance to its three nearest anions, and their means are over the cations. The mean bond length averages each kind of bond's median. The formation energy is from the elements' crystals and molecules, whose runs had their own cutoff and k-meshes, with no correction. ε∞ and the Born charges are plain r²SCAN's. The spectrum is VASP's r²SCAN+U, with a U of 3 eV on La's 4f shell, in Dudarev's form. It is of independent electrons on a 2×2×2 mesh, with the empty bands raised by HSE06's shift from r²SCAN+U's levels. Tauc's line is fitted where α is 30,000 to 200,000 per cm, and no gap is given where it ends well below the cells' lowest transitions. The index is at 633 nm, from ε∞ in a finite field, with that spectrum's dispersion.", "check_against_measurements": {"summary": "Against measurements on dense films and bulk glasses of oxides and oxynitrides, this method's mean error, and its root-mean-square error in a change, were: density 1% low and 5% (45 cases); Young's modulus 18% low and 21% (29 cases); index 1% high and 3% (34 cases); dielectric constant κ 3% low and 37% (76 cases); Tauc gap 13% low and 23% (31 cases, and 1 with no value). Over amorphous materials of all sorts, they were 1% high and 2% for 50 bond lengths, and 1% high and 13% for 53 coordination numbers. No formation energy or thermal conductivity was compared. Those cases had no U on La, so the Tauc gap and the index with it haven't been compared with measurements.", "properties": {"density": {"bar": "met", "least_change_taken_as_resolved": "12%"}, "Young's modulus": {"bar": "missed, with an error in a change of 21% (23% among films), against a bar of 11% and 64% for predicting no change", "least_change_taken_as_resolved": "26%"}, "refractive index": {"bar": "missed, with an error in a change of 4.1% among films, against a bar of 3.5% and 19% for predicting no change", "least_change_taken_as_resolved": "7%"}, "dielectric constant κ": {"bar": "missed, with an error in a change of 37% (45% among films), against a bar of 15% and 90% for predicting no change", "least_change_taken_as_resolved": "57%"}, "Tauc gap": {"bar": "missed, with an error in a change of 23%, against a bar of 9% and 39% for predicting no change", "least_change_taken_as_resolved": "26%"}, "mean bond length": {"bar": "missed, with an error in a change of 2.7% among films, against a bar of 2% and 22% for predicting no change", "least_change_taken_as_resolved": "4%"}, "mean coordination number": {"bar": "missed, with an error in a change of 13% (15% among films), against a bar of 10% and 69% for predicting no change", "least_change_taken_as_resolved": "17%"}}}, "density_g_per_cm3": {"mean": 3.395, "standard_error": 0.024, "cells": 6}, "youngs_modulus_gpa": {"mean": 92.393, "standard_error": 1.848, "cells": 6}, "refractive_index": {"mean": 1.719, "standard_error": 0.006, "cells": 4}, "static_dielectric_constant": {"mean": 8.401, "standard_error": 0.356, "cells": 4}, "tauc_gap_ev": {"mean": 5.104, "standard_error": 0.065, "cells": 4}, "mean_coordination": {"mean": 4.532, "standard_error": 0.024, "cells": 6}, "mean_bond_length_angstrom": {"mean": 1.909, "standard_error": 0.007, "cells": 6}, "formation_energy_ev_per_atom": {"mean": -2.678, "standard_error": 0.006, "cells": 6}, "reuss_lower_bound_on_youngs_modulus_gpa": 83.302, "neighbours": {"La": {"N": {"number": 1.209, "median_distance_angstrom": 2.588}, "O": {"number": 5.419, "median_distance_angstrom": 2.521}}, "N": {"La": {"number": 0.658, "median_distance_angstrom": 2.588}, "Si": {"number": 2.481, "median_distance_angstrom": 1.705}}, "O": {"La": {"number": 0.787, "median_distance_angstrom": 2.521}, "Si": {"number": 1.713, "median_distance_angstrom": 1.637}}, "Si": {"N": {"number": 1.12, "median_distance_angstrom": 1.705}, "O": {"number": 2.897, "median_distance_angstrom": 1.637}}}, "spectrum": {"note": "Near and below the gap it includes the defect states that so fast a quench leaves.", "photon_energy_ev": [4.1, 4.6, 5.1, 5.6, 6.1, 6.6, 7.1, 7.6, 8.1], "epsilon_2": [0.0, 0.004, 0.02, 0.107, 0.289, 0.519, 0.888, 1.296, 1.775]}, "notes_on_the_results": {"remarks": ["HSE06's highest filled and lowest empty levels at Γ, which may be a defect's, lie 5.05, 4.84, 4.81, 4.46 eV apart in the cells. It puts the six levels on each side of the gap 1.01 eV further apart, on average, than r²SCAN+U does.", "Tauc's line is fitted to the cells' mean r²SCAN+U spectrum of independent electrons, raised by that much, where α is 30,000 to 200,000 cm⁻¹. α first reaches 10,000 cm⁻¹ at 5.35 eV and 100,000 cm⁻¹ at 6.75 eV.", "The cells' own indices are 1.717, 1.732, 1.705, 1.722, and those cells' mean density is 3.376 g/cm³."]}, "run_times": ["melt and quench on the learned potential PET-MAD-S 1.6 (with VASP's single points, to correct its pressure), 6 runs (98 to 103 atoms): 4,697 to 6,264 s each on 4 vCPUs (AMD EPYC).", "r²SCAN+rVV10 relaxation in VASP, 6 runs (98 to 103 atoms): 510 to 1,306 s each on 16 vCPUs (AMD EPYC, Intel Xeon).", "r²SCAN response to a field in VASP, 4 runs (98 to 103 atoms): 1,333 to 2,657 s each on 16 vCPUs (AMD EPYC, Intel Xeon).", "r²SCAN+rVV10 force constants in VASP, 4 runs (98 to 103 atoms): 498 to 912 s each on 16 vCPUs (AMD EPYC, Intel Xeon).", "r²SCAN+rVV10 elastic constants in VASP, 6 runs (98 to 103 atoms): 1,096 to 2,162 s each on 16 vCPUs (AMD EPYC, Intel Xeon).", "HSE06 levels in VASP, 4 runs (98 to 103 atoms): 165 to 365 s each on 16 vCPUs (AMD EPYC, Intel Xeon).", "r²SCAN response to a field in VASP (again, by damped steps, as the Born charges had missed their sum rule), 2 runs (98 atoms): 2,327 to 2,802 s each on 16 vCPUs (AMD EPYC, Intel Xeon).", "r²SCAN+U levels in VASP, 4 runs (98 to 103 atoms): 144 to 208 s each on 4 vCPUs (AMD EPYC, Intel Xeon).", "r²SCAN+U optical spectrum in VASP, 4 runs (98 to 103 atoms): 715 to 1,068 s each on 16 vCPUs (AMD EPYC, Intel Xeon)."]}